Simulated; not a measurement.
{"formula": "In2CrTiF8", "space_group": "P-1", "property": "lattice thermal conductivity", "of": {"temperature_K": 300}, "method": {"name": "the phonons' Boltzmann equation with three-phonon, four-phonon and isotope scattering but none by spins, and wave-like tunnelling between branches, on forces from r²SCAN+U+rVV10", "program": "The DFT code, phono3py 4.13 and FourPhonon 1.3, with our own scripts for the force constants", "known_error": "In our test of r²SCAN near 300 K on 7 crystals with such strongly damped phonons, it was typically a factor of 1.4 from the measured value, and mostly too low. None of those was a metal or a magnet, or held hydrogen."}, "notes": ["The crystal is taken as perfectly ordered, and any mixing of its elements on one kind of site, as in a solid solution, would usually lower the conductivity, and greatly if their masses differ widely.", "The conductivity is a mean over directions, for the perfect lattice as it is at 0 K, whether or not that survives to this temperature.", "The force constants were fitted to the forces in 70 randomly displaced supercells, with Born charges found by perturbation theory with PBEsol+U, on the crystal as relaxed in that, with a U of 2.8 eV on Cr and 4 eV on Ti.", "The forces are those of the antiferromagnetic state that was calculated, at 0 K. Heat that the spins carry is left out, and so is their scattering of phonons. That scattering would lower the lattice's part, above all where the spins are disordered. In our test at 300 K, MnF₂, MnO and MnTe, and NiO and Fe₂O₃ with a U, came out at 0.7 to 1.4 times their measured conductivities, but Cr₂O₃ at 3.4 times.", "The strongest bonds set the cubic forces' share, which says little of a loosely held atom.", "The carriers' medians are weighted by the heat that each mode carries, and that of the free path needn't be the product of the other two. These medians follow whichever modes still carry the heat, so more scattering can raise them.", "The carriers' speed along a direction is only its part that way, and the figures that name no direction are of the mean.", "Branches are counted from the lowest at each wavevector.", "The phonons' mesh has 693 wavevectors, and a listed mode's share of the heat is that of all its equivalent wavevectors together. The modes nearest Γ also stand for the longer waves that the mesh misses, so their shares, and those of the lowest frequencies, depend on the mesh. The four-phonon rates are sampled at random, so the lifetime and share of a mode that is scattered mostly that way can be far off.", "Tunnelling between branches is in the conductivity, and is left out of the shares of the heat and of the medians.", "The heat capacity and the diffusivity too are the vibrations' alone.", "Wavevectors q are in the reciprocal axes of the conventional cell.", "The remaining notes are on the crystal's structure and ground state.", "In our tests on five chlorides and bromides, the gap in r²SCAN with a U was up to 1.5 eV too narrow. We have tested no fluoride, whose gap may be several eV too narrow.", "r²SCAN+U+rVV10 can choose the wrong magnetic order, or give one to a crystal that really has none."], "caution": "Some of these results are doubtful; see the notes after them.", "structure": {"cell": {"a": 5.033, "b": 7.09, "c": 5.421, "alpha": 106.63, "beta": 89.7, "gamma": 111.28}, "sites": [["In", "2i", 0.2744, 0.4983, 0.2421], ["Cr", "1d", 0.5, 0, 0], ["Ti", "1b", 0, 0, 0.5], ["F", "2i", 0.2162, 0.7213, 0.9373], ["F", "2i", -0.0047, 0.7203, 0.4334], ["F", "2i", 0.3666, 0.0867, 0.3315], ["F", "2i", 0.2366, 0.0831, 0.8422]], "relaxed_in": "r²SCAN+U+rVV10 (U = 1 eV on Cr and 1.4 eV on Ti)", "starting_structure": "a calculated one from the Alexandria database"}, "values": {"conductivity_W_per_m_K": 1.5, "conductivity_by_axis_W_per_m_K": {"a": 1.6, "b": 0.99, "c": 2.0}, "principal_conductivities_W_per_m_K": [0.79, 1.6, 2.0], "isotopically_pure_conductivity_W_per_m_K": 1.5, "conductivity_in_100_nm_grains_W_per_m_K": 1.4, "conductivity_by_axis_within_one_100_nm_grain_W_per_m_K": {"a": 1.6, "b": 0.93, "c": 1.9}, "frequency_below_which_heat_is_carried_in_100_nm_grains_cm-1": {"50%": 191, "90%": 399}, "percent_of_heat_by_the_lowest_three_branches_in_100_nm_grains": 27, "lattice_thermal_diffusivity_mm2_per_s": 0.59, "isochoric_heat_capacity_MJ_per_m3_K": 2.49, "heat_carriers": {"median_free_path_nm": 1.7, "median_speed_km_per_s": 2.2, "median_lifetime_ps": 0.64, "percent_of_heat_capacity_that_carries_half_the_heat": 6.4}, "heat_carriers_along_the_best_direction": {"median_speed_km_per_s": 1.8, "median_lifetime_ps": 0.61, "percent_of_heat_capacity_that_carries_half_the_heat": 4.8}, "heat_carriers_along_the_worst_direction": {"median_speed_km_per_s": 1.4, "median_lifetime_ps": 2.4, "percent_of_heat_capacity_that_carries_half_the_heat": 0.36}, "frequency_below_which_heat_is_carried_cm-1": {"50%": 160, "90%": 397}, "percent_of_heat_by_frequency_cm-1": {"0 to 50": 30, "50 to 100": 13, "100 to 150": 6, "150 to 200": 4, "200 to 250": 6, "250 to 300": 5, "300 to 350": 13, "350 to 400": 13, "400 to 450": 4, "450 to 500": 1, "over 500": 4}, "percent_of_heat_by_branch": {"1": 12, "2": 12, "3": 7, "4": 3, "5": 4, "6": 2, "7 to 36": 60}, "modes_that_carry_the_most_heat": [{"branch": 1, "at": "q = (0, 0, 1/9)", "equivalent_wavevectors": 2, "frequency_cm-1": 14, "speed_km_per_s": 2.8, "lifetime_ps": 16, "percent_of_heat": 1.6}, {"branch": 3, "at": "q = (1/11, 4/77, 0)", "equivalent_wavevectors": 2, "frequency_cm-1": 31, "speed_km_per_s": 3.8, "lifetime_ps": 7.9, "percent_of_heat": 1.3}, {"branch": 2, "at": "q = (0, 0, 1/9)", "equivalent_wavevectors": 2, "frequency_cm-1": 23, "speed_km_per_s": 3.2, "lifetime_ps": 10, "percent_of_heat": 1.3}, {"branch": 1, "at": "q = (1/11, 4/77, 0)", "equivalent_wavevectors": 2, "frequency_cm-1": 17, "speed_km_per_s": 2.2, "lifetime_ps": 20, "percent_of_heat": 1.2}, {"branch": 2, "at": "q = (0, 1/7, 0)", "equivalent_wavevectors": 2, "frequency_cm-1": 18, "speed_km_per_s": 2.4, "lifetime_ps": 16, "percent_of_heat": 1.1}, {"branch": 2, "at": "q = (0, 1/7, −1/9)", "equivalent_wavevectors": 2, "frequency_cm-1": 24, "speed_km_per_s": 2.7, "lifetime_ps": 11, "percent_of_heat": 1.0}, {"branch": 3, "at": "q = (0, 0, 1/9)", "equivalent_wavevectors": 2, "frequency_cm-1": 25, "speed_km_per_s": 3.2, "lifetime_ps": 7.8, "percent_of_heat": 1.0}, {"branch": 1, "at": "q = (1/11, −1/11, 0)", "equivalent_wavevectors": 2, "frequency_cm-1": 15, "speed_km_per_s": 2.2, "lifetime_ps": 19, "percent_of_heat": 1.0}], "heat_capacity_weighted_anharmonic_linewidth_percent_of_frequency": 6.3, "cubic_forces_at_classical_thermal_displacements_percent_of_harmonic": 21, "four_phonon_percent_of_heat_carrying_phonons_scattering": 22, "tunnelling_percent_of_conductivity": 27}, "ground_state": {"method": "r²SCAN+U+rVV10", "program": "dft", "energy_above_hull_meV_per_atom": 0, "magnetic_order": "antiferromagnetic"}, "notes_on_the_results": {"notes": ["The direction of the lowest principal value lies 3° from the normal to a and c.", "The conductivity would be 26% higher without four-phonon scattering, and 1% lower in the relaxation-time approximation.", "Our own correction for the longest sound waves, which phono3py's mesh samples poorly, gives 5% of the conductivity.", "The grains' walls are taken to scatter every phonon. The conductivity in grains includes 0.39 W/(m K) of tunnelling, which was calculated again with the walls' scattering added to the modes' widths. The values by axis within one grain include tunnelling.", "Tunnelling isn't calculated again for the mean values without four-phonon scattering and with one isotope of each element, but is held at 0.39 W/(m K).", "By the fitted force constants, the lowest optical mode at Γ is 33 cm⁻¹, moving the atoms mostly along c, with 52% of its kinetic energy on In and 31% on F; and the lowest mode of the waves that double the cell, at q = (0, 1/2, 0), is 20 cm⁻¹, moving the atoms mostly along c, with 99% of its kinetic energy on In. Under 40 cm⁻¹ the fit can be off by tens of cm⁻¹, and can hide a weak instability. A mode can be low because its atoms are heavy, so these shares needn't show which atom is held most loosely.", "At 300 K its phonons are strongly damped. Heat then also shifts their frequencies, which is left out, and can change the value by a third or more.", "A separate calculation of its harmonic spectrum, by frozen waves, found no imaginary mode at its own wavevectors.", "The remaining notes are on the crystal's structure and ground state.", "The crystal's strongest bonds, judged by their lengths, formed layers before its relaxation, and now form a three-dimensional network."]}, "run_times": {"this_property": ["Drawing of randomly displaced supercells: 2 s on 4 vCPUs (AMD EPYC).", "r²SCAN+U+rVV10 single point, 74 runs (spin-polarised): from 39 s (72 atoms, 6 k-points) to 8.6 min (120 atoms, 18 k-points) on 16 vCPUs, summing to 2.0 h.", "PBEsol+U single point, 2 runs (24 atoms, 36 k-points, spin-polarised): 9 to 11 s each on 16 vCPUs (AMD EPYC).", "PBEsol+U single point, 2 runs (24 atoms, 3×3×3 k-mesh, spin-polarised, light settings): 13 to 16 s each on 4 vCPUs (AMD EPYC).", "PBEsol+U search for the lowest filling of the orbitals, 2 runs (24 atoms, 8 k-points, spin-polarised, light settings): 11 to 82 s each on 4 vCPUs (AMD EPYC).", "PBEsol+U relaxation, 2 runs (24 atoms, spin-polarised): 21 s (36 k-points, 8 steps) and 29 s (120 k-points, 2 steps) on 16 vCPUs (AMD EPYC).", "PBEsol+U single point with band energies, 2 runs (24 atoms, 120 k-points, spin-polarised): 21 s (bands at 7 k-points) and 37 s (bands at 116 k-points) on 16 vCPUs (AMD EPYC).", "PBEsol+U DFPT permittivity and Born charges with their ground state (24 atoms, 48 k-points, further k-points of its own for the field's response, spin-polarised): 1.9 min on 16 vCPUs (AMD EPYC).", "phono3py and FourPhonon, phonon Boltzmann transport with three-phonon scattering and randomly sampled four-phonon processes, after a fit of force constants to given forces (12 atoms, 693 three-phonon q-points): 9.6 min on 16 vCPUs (AMD EPYC).", "Together these used 36 vCPU-hours."]}}